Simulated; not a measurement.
{"formula": "Cd4ZnS5", "space_group": "R3m", "property": "point defect", "of": {"defect": "S on Cd's site", "site": ["Cd", "3a", 0, 0, 0.1963]}, "method": {"name": "r²SCAN supercell at one k-point, searched from several starting structures in PBEsol, corrected for its size, and set against HSE06's band edges", "program": "VASP 6.6.1, with our DFT code for the band edges and the permittivity, and pydefect 0.10.1 for the correction", "known_error": "This sort of defect wasn't checked systematically, but donors' levels deeper than 0.1 eV were 0.4 eV from measured ones on average, and anion vacancies' 0.6 eV; formation energies were 0.5 eV off for Schottky and Frenkel pairs, nearly all in halides, and a like calculation of neutral oxygen vacancies was 0.8 eV off."}, "notes": ["The remaining notes are on the crystal's structure and ground state.", "The gap in r²SCAN is typically 20 to 30% too narrow, by our tests."], "caution": "Some of these results are doubtful; see the notes after them.", "values": {"host_band_gap_eV": 2.2, "stable_charges": [2, 1, 0, -1, -2], "transition_levels": [{"charges": "+2/+1", "above_valence_band_eV": 0.21, "below_conduction_band_eV": 1.98}, {"charges": "+1/0", "above_valence_band_eV": 0.7, "below_conduction_band_eV": 1.5}, {"charges": "0/-1", "above_valence_band_eV": 1.72, "below_conduction_band_eV": 0.47}, {"charges": "-1/-2", "above_valence_band_eV": 1.96, "below_conduction_band_eV": 0.24}], "formation_energy_with_fermi_level_at_valence_band_top_eV": {"+2": 1.18, "+1": 1.4, "0": 2.09, "-1": 3.81, "-2": 5.78}, "formation_energy_with_fermi_level_in_mid_gap_eV": 2.09, "growth_for_these_energies": {"favours_the_defect": "most", "chemical_potentials_from_elements_at_0_K_eV": {"S": 0.0, "Cd": -1.62}, "in_equilibrium_with": ["the phases into which the crystal would decompose, in its place", "elemental S", "solid CdS from the Materials Project"]}, "opposite_growth": {"chemical_potentials_from_elements_at_0_K_eV": {"S": -1.62, "Cd": 0.0}, "in_equilibrium_with": ["the phases into which the crystal would decompose, in its place", "elemental Cd", "solid CdS from the Materials Project"], "adds_to_formation_energy_eV": 3.24}, "unpaired_electrons": {"+2": 0, "+1": 1, "0": 0, "-1": 1, "-2": 0}, "capture_of_a_carrier": {"charge_before": 1, "captures": "electron", "zero_phonon_line_eV": 1.5, "relaxation_energy_eV": 0.58, "mean_phonon_energy_meV": 22, "huang_rhys_factor": 25.9, "classical_barrier_to_nonradiative_capture_eV": 0.37, "emission_peak_if_radiative_eV": 0.92, "emission_width_at_300_K_eV": 0.42}}, "structure": {"cell": {"a": 4.078, "c": 50.371}, "sites": [["Cd", "3a", 0, 0, 0], ["Cd", "3a", 0, 0, 0.1963], ["Cd", "3a", 0, 0, 0.4019], ["Cd", "3a", 0, 0, 0.5981], ["Zn", "3a", 0, 0, 0.7988], ["S", "3a", 0, 0, 0.0503], ["S", "3a", 0, 0, 0.2465], ["S", "3a", 0, 0, 0.4524], ["S", "3a", 0, 0, 0.6484], ["S", "3a", 0, 0, 0.8449]], "relaxed_in": "r²SCAN", "starting_structure": "a calculated one from the Alexandria database"}, "ground_state": {"method": "r²SCAN", "program": "our DFT code", "energy_above_hull_meV_per_atom": 24, "magnetic_order": "none"}, "notes_on_the_results": {"notes": ["Charges from +4 to −2 were calculated, in a supercell of 70 atoms whose images lie 10.8 Å apart. There, at one mean-value k-point, away from Γ, VASP relaxed 29 defect structures with PBEsol, and then, with r²SCAN, the best at each charge that the defect held. A relaxation stops, often at its first step in the second functional, once it is predicted to gain under 4 meV more in the first or 8 meV in the second, and that gain is counted. One that runs out of steps may have up to 50 meV left. The size correction (after Kumagai and Oba) uses a static permittivity of 8.9 to 9.4 by axis. Of three sites it is on the one that is lowest at a charge of +4, by 0.06 and 0.23 eV in PBEsol. Its other charges were started only there, and on another site its levels may differ. Of the four sites that Cd has, only three were calculated.", "Aligned by the mean electrostatic potential, HSE06's valence-band top lies 0.39 eV below r²SCAN's, and its conduction-band bottom 0.20 eV above r²SCAN's, whose gap is 1.61 eV with the supercell's settings. Unless it is said below, a deep level stays put while those edges move, so its depth changes by that edge's shift.", "At a charge of +2, it has 3 S at 2.08 to 2.63 Å, where Cd had 4 S at 2.53 Å (of which 1 S is now 2.76 Å away). At a charge of +1, with one unpaired electron and 77% of the atoms' spin on three S, it has 2 S at 2.11 Å, where Cd had 4 S at 2.53 Å (of which 2 S are now 2.85 to 2.96 Å away), and lies 0.5 Å off the site. At a charge of 0, it has 3 S at 2.34 Å, where Cd had 4 S at 2.53 Å (of which 1 S is now 3.34 Å away), and lies 0.9 Å off the site. At a charge of −1, with one unpaired electron and 58% of the atoms' spin on one S, it has 1 S at 2.08 Å, where Cd had 4 S at 2.53 Å (of which 3 S are now 2.82 to 3.37 Å away), and lies 1.2 Å off the site. At a charge of −2, it has 1 S at 2.18 Å, where Cd had 4 S at 2.53 Å (of which 3 S are now 3.02 to 3.57 Å away), and lies 1.8 Å off the site, and one S atom has moved 1.2 Å away from the defect's site.", "These energies put the crystal 24 meV per atom above its competing phases of other formulas, which is within the functional's error, so it is taken as level with them, which narrows the chemical potentials' range or fixes them.", "At a charge of +1 the defect can capture an electron from the conduction-band bottom, which frees 1.50 eV. The atoms then move, by 5.6 amu^½ Å in mass-weighted distance, and give 0.58 eV to phonons, so the emission peaks at 0.92 eV. Of that relaxation, 0.11 eV is the correction for the cell's size, mostly for the ions' polarisation beyond it. The motion and its forces are only those within the cell. By the forces that set off that motion, the phonons' mean energy is 22 meV, and so the Huang–Rhys factor is 26. That makes the band 0.27 eV wide at half its height in the cold, and 0.42 eV at 300 K. The two states' parabolas cross 0.37 eV up, which is the classical barrier to capture without light. Any error in HSE06's gap passes into these energies. Stiff modes rule the phonons' mean energy, so the Huang–Rhys factor is a lower bound. In our tests in GaN, this method's emission peaks were 0.15 to 0.9 eV too low.", "That near the valence-band top, and at so high a charge, (+2/+1) may not lie in the gap at all, given the error of the correction for the cell's size. That near the conduction-band bottom, and at so high a charge, (−1/−2) may not lie in the gap at all, given the error of the correction for the cell's size.", "The level (+2/+1) lies inside r²SCAN's own valence band, and would leave the gap if it moved with that edge to HSE06's. The charge −1 is stable by only 0.12 eV, which is within this method's error, so it may not be stable at all. Only the nearest neighbours are listed, so longer bonds may be left out."]}, "run_times": {"this_property": ["Our DFT code, r²SCAN single point (10 atoms, 49 k-points): 5 s on 4 vCPUs (AMD EPYC 9R45).", "Our DFT code, HSE06 single point (10 atoms, 49 k-points): 45 s on 16 vCPUs (AMD EPYC).", "Our DFT code, r²SCAN single point with band energies (10 atoms, 100 k-points, bands at 4 k-points): 14 s on 4 vCPUs (Intel Xeon 6975P-C).", "Our DFT code, r²SCAN DFPT Γ-point phonons, permittivity and Born charges with their ground state (10 atoms, 100 k-points, further k-points of its own for the field's response): 55 s on 16 vCPUs (AMD EPYC).", "pydefect, finite-size charge corrections, 28 runs: 2 to 4 s each on 4 vCPUs, summing to 64 s.", "Its runs, timed or not, include those on the perfect crystal, and any on an element, but not those behind its hull of competing phases."]}}